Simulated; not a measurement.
{"formula": "Mg2MnGa3", "space_group": "Cmcm", "property": "orbital make-up of the electronic states", "method": {"name": "r²SCAN, with Löwdin's projections of the states", "program": "our DFT code", "known_error": "In our tests on 61 crystals, our DFT code and VASP agreed within 0.05 eV on a centre and 1 point on a share nine times in ten, but another choice of orbitals often changes a share by 10 to 60% of itself, and typically moves a centre by 0.1 eV, or by 0.3 for an early metal's d and 0.7 for a metal's p."}, "notes": ["Our DFT code projects the states on free atoms' orbitals, made orthogonal by Löwdin's method, and our own script averages over energy, so counts and shares are approximate.", "A shell's centre is the mean energy of the middle 80% of its filled states, over all its element's atoms, and its marks are the means around their 10% and 90% points. Its count includes its share of the bonds, so a formally empty shell has one too.", "Energies are from the Fermi level, and states are counted down to −12 eV, or −17 for Ga 4s and Ga 4p. A shell may have gaps between its marks, so its centre is a mean and needn't be a level. Weight in a distant band can pull a mark far out, and the centre too.", "Densities of states are of both spins, and are converged to about 5%, except beside narrow peaks and in dips. Those at the Fermi level are averaged over about 0.1 eV, so beside a steep edge they take in its tail.", "The rest of the states lies in shells that aren't named, such as most elements' outer s, or in no orbital, as between the atoms. Most metals' empty p shells aren't projected on, so their neighbours' counts and shares take in part of that weight.", "The remaining notes are on the crystal's structure and ground state.", "r²SCAN can give a metal moments that are too large, or that the real one lacks, and can choose the wrong order."], "structure": {"cell": {"a": 5.459, "b": 8.745, "c": 8.52}, "sites": [["Mg", "8f", 0, 0.3271, 0.0654], ["Mn", "4c", 0, 0.8411, 0.25], ["Ga", "4a", 0, 0, 0], ["Ga", "8g", 0.2344, 0.5895, 0.25]], "relaxed_in": "r²SCAN", "starting_structure": "a calculated one from the Materials Project"}, "values": {"filled_shells": {"Mn 3d": {"electrons_per_atom": 5.8, "centre_eV": -2.54, "lower_mark_eV": -3.9, "upper_mark_eV": -0.7}, "Ga 4s": {"electrons_per_atom": 1.2, "centre_eV": -6.65, "lower_mark_eV": -10.1, "upper_mark_eV": -1.8}, "Ga 4p": {"electrons_per_atom": 2.8, "centre_eV": -3.61, "lower_mark_eV": -8.0, "upper_mark_eV": -0.8}}, "states_at_the_fermi_level_per_eV_per_atom": 0.32, "mean_states_per_eV_per_atom_in_ranges_from_the_fermi_level": {"−1.5 to 0 eV": 0.42, "−0.3 to 0 eV": 0.37, "0 to 0.3 eV": 0.31, "0 to 1.5 eV": 0.37}, "shares_at_the_fermi_level_percent": {"Ga 4p": 38, "Mn 3d": 36, "Ga 4s": 10, "the rest": 17}, "states_at_the_fermi_level_per_eV_per_atom_of_its_element": {"Mn 3d": 0.69, "Ga 4s": 0.061, "Ga 4p": 0.24}}, "ground_state": {"method": "r²SCAN", "program": "our DFT code", "energy_above_hull_meV_per_atom": 0, "magnetic_order": "antiferromagnetic"}, "notes_on_the_results": {"notes": ["Within 1.5 eV of the Fermi level the density of states, per eV and atom and averaged over about 0.1 eV, is highest (0.54) at +1.45 eV. Within 1.5 eV of the Fermi level it is lowest (0.27) at +0.40 eV."]}, "run_times": {"this_property": ["Our DFT code, r²SCAN single point with density of states (12 atoms, 256 k-points, 1,568-point k-mesh for the density of states, spin-polarised): 1.9 min on 16 vCPUs (AMD EPYC)."]}}